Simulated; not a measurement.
{"formula": "TiNb2O7", "space_group": "Cm", "property": "second-order optical susceptibility", "method": {"name": "r²SCAN perturbation theory to third order, for the electrons at low frequency with the ions held", "program": "The DFT code, with our own scripts for the figures over directions", "known_error": "In our tests on 17 crystals with gaps over 1.5 eV in r²SCAN, a main entry was typically 15% from the one measured with infrared light and at worst 3 times it, in NaNO₂, and small entries were far rougher."}, "notes": ["The response has local fields but no excitons, and keeps r²SCAN's own gap, which is about 2.5 eV on its k-mesh, though a mesh can miss the band edges.", "d is half of χ⁽²⁾, in Voigt's notation with x along a, y along b and z normal to both. Symmetry, and Kleinman's at low frequency, gives the entries that aren't listed, and all change sign in the inverted crystal.", "A powder's d is Kurtz and Perry's root mean square over orientations, which ignores phase matching. The largest d is a size, without its sign.", "Miller's ratio is the powder's d over the cube of the mean linear susceptibility.", "The remaining notes are on the crystal's structure and ground state.", "The gap in r²SCAN is typically 20 to 30% too narrow, by our tests."], "caution": "Some of these results are doubtful; see the notes after them.", "structure": {"cell": {"a": 20.558, "b": 3.809, "c": 11.908, "beta": 120.61}, "sites": [["Ti", "2a", 0, 0, 0], ["Ti", "2a", 0.2161, 0, 0.728], ["Ti", "2a", 0.5937, 0, 0.725], ["Nb", "2a", 0.1106, 0, 0.3647], ["Nb", "2a", 0.1772, 0, 0.9891], ["Nb", "2a", 0.2931, 0, 0.3643], ["Nb", "2a", 0.3684, 0, 0.9897], ["Nb", "2a", 0.4126, 0, 0.7351], ["Nb", "2a", 0.4772, 0, 0.3646], ["O", "2a", 0.0013, 0, 0.3614], ["O", "2a", 0.0431, 0, 0.1683], ["O", "2a", 0.0839, 0, 0.9817], ["O", "2a", 0.1198, 0, 0.7646], ["O", "2a", 0.1669, 0, 0.5494], ["O", "2a", 0.193, 0, 0.3443], ["O", "2a", 0.2432, 0, 0.163], ["O", "2a", 0.2675, 0, 0.9433], ["O", "2a", 0.3165, 0, 0.7797], ["O", "2a", 0.3437, 0, 0.5578], ["O", "2a", 0.3922, 0, 0.3744], ["O", "2a", 0.4184, 0, 0.17], ["O", "2a", 0.4667, 0, 0.9569], ["O", "2a", 0.5035, 0, 0.7405], ["O", "2a", 0.5424, 0, 0.5525], ["O", "2a", 0.5832, 0, 0.3574], ["O", "2a", 0.6654, 0, 0.9398], ["O", "2a", 0.6946, 0, 0.7358], ["O", "2a", 0.7924, 0, 0.356], ["O", "2a", 0.8907, 0, 0.9834], ["O", "2a", 0.9214, 0, 0.7829]], "relaxed_in": "r²SCAN", "starting_structure": "a calculated one from the Materials Project"}, "values": {"powder_d_pm_per_V": 4.71, "largest_d_with_pump_and_harmonic_polarised_alike_pm_per_V": 10.6, "light_polarised_for_that_d": "at θ = 1° from z and φ = 180° from x", "d_pm_per_V": {"d33": -10.6, "d11": -1.15, "d12": -1.09, "d32": -0.79, "d31": 0.22, "d13": 0.11}, "refractive_indices_for_light_polarised": {"at θ = 67° from z and φ = 180° from x": 2.253, "along b": 2.31, "at θ = 23° from z and φ = 0° from x": 2.343}, "miller_ratio_pm_per_V": 0.059}, "measured": ["Measured on TiNb2O7 (alloy, C2/m): refractive index 2.37 (at 589 nm, spectroscopic ellipsometry)."], "ground_state": {"method": "r²SCAN", "program": "dft", "energy_above_hull_meV_per_atom": 9, "magnetic_order": "none"}, "notes_on_the_results": {"notes": ["A vibration at Γ is imaginary, at 133i cm⁻¹, so in r²SCAN the crystal would distort, unless zero-point motion or heat holds it. The values are for the structure as it stands."]}, "run_times": {"this_property": ["r²SCAN DFPT Raman tensors and χ⁽²⁾ with their ground state (30 atoms, 24 k-points, further k-points of its own for the field's response): 26 min on 16 vCPUs (Intel Xeon)."]}}